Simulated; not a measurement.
{"formula": "SrPdPtBi2", "space_group": "P2_1/m", "property": "surface energy and work function", "of": {"face": "(1 0 0)", "termination": "Bi, with SrPdBi at 0.33 Å beneath it as cut"}, "method": {"name": "r²SCAN+rVV10 on a slab", "program": "dft", "known_error": "In our r²SCAN tests, work functions were 0.2 eV too low on average and up to 0.7 (37 faces of 16 crystals), and five elements' mean surface energies within 21% of measurement; compounds' are untested."}, "notes": ["The surface stress is rough: in our test on one face of a metal, it went from 0.8 to 1.9 N/m with the mesh and the thickness.", "The cut breaks 12.0 Sr–Bi (3.59 to 3.71 Å), 8.0 Sr–Pd (3.68 Å), 4.0 Pd–Bi (2.84 Å) and 4.0 Pt–Bi (2.79 Å) bonds per nm², for the two new faces together.", "The slab is bare and stoichiometric. A learned potential (PET-OMat) chose its cut and starting positions, from which r²SCAN+rVV10 relaxed it. A reconstruction may have been missed, and no other thickness was tried.", "The values leave out spin–orbit coupling."], "caution": "The crystal's structure or ground state is in some doubt; see the notes after the results.", "values": {"surface_energy_J_per_m2": 0.7, "work_function_eV": 3.87, "tensile_surface_stress_averaged_over_directions_N_per_m": 1.3, "outer_atoms_move_out_from_slab_middle_A": {"Bi": 0.03}}, "structure": {"cell": {"a": 5.03, "b": 4.746, "c": 10.549, "beta": 93.39}, "sites": [["Sr", "2e", 0.2345, 0.25, 0.2398], ["Pd", "2e", 0.2623, 0.25, 0.6284], ["Pt", "2e", 0.8287, 0.25, 0.9982], ["Bi", "2e", 0.3138, 0.25, 0.885], ["Bi", "2e", 0.751, 0.25, 0.5059]], "relaxed_in": "r²SCAN+rVV10", "starting_structure": "a calculated one, made by putting other elements into a structure from the Materials Project or the Crystallography Open Database and relaxing it with the learned potential PET-OMat", "slab": {"atoms": 30, "thickness_A": 15.1, "surface_cell": {"a": 4.75, "b": 10.55, "gamma": 90.0}}}, "ground_state": {"method": "r²SCAN+rVV10", "program": "dft", "energy_above_hull_meV_per_atom": 22, "magnetic_order": "none"}, "notes_on_the_results": {"notes": ["The remaining notes are on the crystal's structure and ground state.", "Another structure of this formula, one from OQMD in space group P2_1/m too but with its atoms arranged differently, lies 14 meV per atom below the crystal."]}, "run_times": {"this_property": ["The learned potential PET-OMat, first guess at the structure, which DFT may not use (10 atoms): 9 s on 4 vCPUs (Intel Xeon).", "The learned potential PET-OMat, screening and relaxations of candidate slabs, 3 runs (at most 112 atoms): from 49 s (1 face) to 5.8 min (15 faces) on 16 vCPUs (AMD EPYC), summing to 7.5 min.", "r²SCAN+rVV10 relaxation in a fixed cell, 4 runs (cell with vacuum): from 60 s (20 atoms, 64 k-points, 6 steps) to 2.0 min (40 atoms, 32 k-points, 6 steps) on 16 vCPUs (AMD EPYC), summing to 5.5 min.", "r²SCAN+rVV10 single point, 8 runs: from 24 s (10 atoms, 924 k-points) to 2.0 min (40 atoms, 66 k-points, cell with vacuum) on 16 vCPUs, summing to 7.1 min.", "Together these used 5.3 vCPU-hours.", "These runs were for 4 cuts of its faces together."]}}